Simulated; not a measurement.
{"formula": "AcAuSbH", "space_group": "P3m1", "property": "Mössbauer parameters", "of": {"nucleus": "197Au"}, "method": {"name": "r²SCAN", "program": "dft", "known_error": "Those of linear gold(I) were 11 to 38% too small, and those of square-planar gold(III) up to 1.9 mm/s off, most of all where the measured one is near zero."}, "notes": ["Spin–orbit coupling is left out, which can move the gradients at and beside Au and Sb. In our tests it moved some heavy elements' by next to nothing, and Bi's in Bi₂Se₃ by over half.", "The remaining notes are on the crystal's structure and ground state.", "With spin–orbit coupling a gap in r²SCAN is usually too narrow, so it needn't be nearer the real one than the gap without."], "caution": "The crystal's structure or ground state is in some doubt; see the notes after the results.", "structure": {"cell": {"a": 4.639, "c": 4.831}, "sites": [["Ac", "1a", 0, 0, 0], ["Au", "1b", "1/3", "2/3", 0.4103], ["Sb", "1c", "2/3", "1/3", 0.5557], ["H", "1b", "1/3", "2/3", 0.0407]], "relaxed_in": "r²SCAN", "starting_structure": "a calculated one from the Alexandria database"}, "values": {"sites": {"Au": {"isomer_shift_mm_per_s": null, "quadrupole_splitting_mm_per_s": -1.21, "Vzz_1e21_V_per_m2": -11.4, "asymmetry": 0, "Vzz_axis": "along c (towards a neighbouring H)"}}}, "ground_state": {"method": "r²SCAN", "program": "dft", "energy_above_hull_meV_per_atom": 0, "magnetic_order": "none"}, "notes_on_the_results": {"notes": ["The parameters are for atoms at rest. Velocities are for the γ ray of 77.3 keV. The splitting has the sign of eQVzz, for the ground level's tabulated quadrupole moment Q of +547 mb (Stone, IAEA, INDC(NDS)-0833, 2021).", "At Au the isomer shift comes out as +1.62 mm/s.", "By Löwdin's projections in the DFT code, Au's d orbitals hold 9.61 electrons, and dxy + dx²−y² − (dxz + dyz)/2 − dz² is 0.00, with z along the axis of Vzz. These counts move charge from anions to cations, so they compare only between sites with like neighbours, and to about 0.03 electron. A positive imbalance makes Vzz more positive, but uneven p orbitals, which aren't counted, often outweigh it.", "The isomer shift is against a source in Pt, from the density at the nucleus by a straight line that is fitted to the measured shifts of 12 sites. It misses those by nearly a fifth of their range, so the shift isn't given as a value.", "The remaining notes are on the crystal's structure and ground state.", "Without spin–orbit coupling, a narrow gap in r²SCAN of a compound of Sb, Te, Hg or Tl can be too wide as well as too narrow."]}, "run_times": {"this_property": ["r²SCAN single point with electric field gradients (4 atoms, 486 k-points): 19 s on 4 vCPUs (Intel Xeon).", "r²SCAN single point (4 atoms, 486 k-points): 17 s on 4 vCPUs (Intel Xeon).", "Together these used 2.4 vCPU-minutes."]}}